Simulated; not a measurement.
{"formula": "Sc4ZrAg3", "space_group": "P4/mmm", "property": "magnetic ground state among collinear orders", "method": {"name": "r²SCAN", "program": "dft", "known_error": "On metals with no moment on V to Ni or in an f shell in our tests, it told rightly whether a magnet has a net moment or is an antiferromagnet in 4 of 7, gave moments to 7 of 18 that have no magnetic order, and made weak magnets' moments several times too large. Its competing phases and elements may have used any of our builds. Put on one zero, their energies agreed within 0.13 meV per atom in nine of ten, but about one magnetic run in fifty ended in another state."}, "notes": ["The moments are spins alone, and a site's is that within a sphere whose radius is about 0.4 of its atom's shortest bond."], "caution": "Some of these results are doubtful; see the notes after them.", "structure": {"cell": {"a": 3.349, "c": 14.91}, "sites": [["Sc", "2g", 0, 0, 0.1447], ["Sc", "2g", 0, 0, 0.3823], ["Zr", "1c", 0.5, 0.5, 0], ["Ag", "1d", 0.5, 0.5, 0.5], ["Ag", "2h", 0.5, 0.5, 0.2646]], "relaxed_in": "r²SCAN", "starting_structure": "a calculated one from the Alexandria database"}, "values": {"magnetic_order": "antiferromagnetic", "kind_of_order_is_decided_in_this_method": false, "net_moment_μB_per_formula_unit": 0.0, "site_moments_μB": {"Zr": [0.34, -0.34]}, "list_of_orders": [{"order": "the ground state's order (spins opposed in all of the Zr–Zr pairs at 3.35 Å and all at 14.91 Å)", "energy_meV_per_magnetic_atom": -2.4}, {"order": "no moments", "energy_meV_per_magnetic_atom": 0}]}, "ground_state": {"method": "r²SCAN", "program": "dft", "energy_above_hull_meV_per_atom": 25}, "notes_on_the_results": {"notes": ["By their coarse meshes of k-points, the list's energies can be several meV off.", "The magnetic order is undecided, since the lowest states are too close to rank with confidence. The values are for one of them. Spins are opposed in all of the Zr–Zr pairs at 3.35 Å and in none at 4.74 Å. The spins form alternating (111) layers, 2.3 Å apart. DFT often gives a metal weak moments that the real one lacks, so this one's may not be real.", "This is the lowest state found from ten collinear starts. The list's distances and energies, per Zr, are from rougher runs with fewer k-points, on the structure relaxed from parallel spins. With the full k-points, and relaxed only where that promised a gain, this state lies 2.3 meV per Zr below the state without moments. Relaxing this order promised next to no gain, so its structure is the one to which the parallel start relaxed."]}}